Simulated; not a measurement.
{"formula": "La3NiAu3", "space_group": "Imm2", "property": "optical response and colour of a metal", "method": {"name": "r²SCAN", "program": "dft", "known_error": "In our tests on 21 metals, its reflectance near 633 nm missed the measured one by 4 percentage points in the median, but by 19 to 28 in copper, TiN and AuAl₂, and in an earlier test by 38 in VN."}, "notes": ["The spectrum is that of independent particles, without local fields or spin–orbit coupling. The free electrons' damping isn't calculated, but taken as 0.1 eV. The transitions between bands are smeared by 0.1 eV, and their lifetimes, which would smooth peaks and dips, are left out.", "A reflectance is a flat surface's at normal incidence, and the colour is that of its mirror reflection in daylight. They and ε are means over polarisations. The film is free-standing and has that mean ε, and the sunlight is AM1.5G. The sphere is far smaller than the wavelength, and a value for a range is a mean over photon energy.", "r²SCAN puts the filled d bands of Au too high, so any transitions from them begin too low, in a true metal by some tenths of an eV. r²SCAN misplaces the f levels of La, so the transitions from or to them are unreliable.", "The lowest plasmon is taken as the first energy at which ε₁ rises through zero with an ε₂ under 2, or under 5 if that zero is sharp. The strongest peak of energy loss can lie far higher. Over 8 eV ε₁ often grazes zero, so the plasmon can be many eV wide, and another zero could have counted. Its energy hasn't been tested against measurement."], "structure": {"cell": {"a": 4.011, "b": 4.642, "c": 19.095}, "sites": [["La", "2a", 0, 0, 0], ["La", "2a", 0, 0, 0.3573], ["La", "2b", 0, 0.5, 0.1711], ["Ni", "2b", 0, 0.5, 0.6013], ["Au", "2a", 0, 0, 0.5333], ["Au", "2a", 0, 0, 0.8277], ["Au", "2b", 0, 0.5, 0.7324]], "relaxed_in": "r²SCAN", "starting_structure": "a calculated one from the Alexandria database"}, "values": {"unscreened_plasma_energy_of_free_electrons_eV": 3.52, "least_unscreened_plasma_energy_over_polarisations_eV": 2.92, "polarisation_of_plasmon_and_onset": "along b", "lowest_plasmon_eV": 11.47, "interband_onset_eV": null, "reflectance_percent": {"450 nm": 52, "550 nm": 52, "633 nm": 57, "650 nm": 58}, "permittivity_at_633_nm": {"ε1": -5.2, "ε2": 14}, "interband_ε2": {"0.5 eV": 64, "0.75 eV": 58, "1 eV": 39, "1.25 eV": 27, "1.5 eV": 20, "2 eV": 14, "3 eV": 7.8, "5 eV": 5.9}, "plasmonic_quality_−ε1/ε2_at_633_nm": 0.37, "colour_CIELAB": {"L*": 78, "a*": 2, "b*": 2, "C*": 3}, "sunlight_absorbed_by_an_opaque_piece_percent": 39, "daylight_through_a_10_nm_film_percent": 32, "width_of_hyperbolic_range_eV": 0.0, "absorption_of_a_small_sphere_in_water_um2_per_um3": {"400 to 700 nm": 24, "700 to 1350 nm": 5.7}, "mean_interband_ε2_from_800_to_2500_nm": 41}, "ground_state": {"method": "r²SCAN", "program": "dft", "energy_above_hull_meV_per_atom": 33, "magnetic_order": "none"}, "notes_on_the_results": {"notes": ["The free electrons' plasma energy is 3.52 eV (3.6 along a, 3.9 along b and 2.9 along c). The plasmon is given for light polarised along b, where the crystal conducts best. That polarisation's ε₁ first rises through zero at 3.96 eV, but with an ε₂ of 5.9 that is too damped to count as a plasmon. The lowest zero that is sharp, or has little loss, is the plasmon at 11.47 eV.", "Up to 8 eV, the mean ε₂ of the transitions between bands has a local peak of 6.7 at 5.4 eV. For light polarised along b, the ε₂ of the transitions between bands is already over 1 at 0.3 eV, the lowest energy that is looked at, so no onset is given. A clear window, in which it stays under 1 just above the plasmon, is looked for only where the plasmon lies under 5 eV.", "Between 0.5 and 5 eV, a small sphere of it in water absorbs with its most prominent peak at 3.51 eV, where its cross-section for each volume is 58 μm² per μm³ and ε is −2.3 + 4.6i for the polarisation that absorbs most. The sphere's plasmon needs ε₁ near −3.5 and a small ε₂.", "From 5.37 eV to 5.97 eV, ε₁ is negative for one polarisation and positive for another, and that is the widest of several such stretches. But to count as hyperbolic it has to be larger in size than ε₂ in both, and no such range is 0.05 eV wide. Within that stretch it comes nearest at 5.61 eV, where ε is −0.90 + 7.5i along a, 0.76 + 6.2i along b and 0.55 + 6.1i along c."]}, "run_times": {"this_property": ["r²SCAN single point with independent-particle optics (7 atoms, 392 k-points, 196-point k-mesh for the optics, 147 bands, k·p interpolation between the k-points): 1.8 min on 4 vCPUs (AMD EPYC)."]}}